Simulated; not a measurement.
{"formula": "CaPdPt2B", "space_group": "P4/mmm", "property": "plasma frequency and Fermi velocity", "method": {"name": "r²SCAN", "program": "The DFT code and BoltzTraP2 26.3.1", "known_error": "In our tests on 28 metals, its plasma frequencies missed the measured ones by 13% in the median and were mostly too high, most of all in the magnets Fe and FeSn, at 1.7 and 2.6 times the measured."}, "notes": ["BoltzTraP2 interpolated the bands from 588 irreducible k-points. The sums over the Fermi surface are at 300 K, without spin–orbit coupling. The plasma frequency is Drude's, unscreened. All electrons are taken to have one mean free path λ, which isn't calculated. Correlations that make electrons heavier are left out."], "values": {"plasma_frequency_eV": 4.05, "rms_fermi_velocity_1e5_m_per_s": 4.52, "resistivity_times_mean_free_path_1e-16_ohm_m2": 17.5, "lowest_plasma_frequency_eV": 3.99, "highest_plasma_frequency_eV": 4.18, "resistivity_times_mean_free_path_along_best_axis_1e-16_ohm_m2": 17.4, "resistivity_times_mean_free_path_along_worst_axis_1e-16_ohm_m2": 17.5}, "structure": {"cell": {"a": 4.196, "c": 4.455}, "sites": [["Ca", "1a", 0, 0, 0], ["Pd", "1c", 0.5, 0.5, 0], ["Pt", "2e", 0, 0.5, 0.5], ["B", "1d", 0.5, 0.5, 0.5]], "relaxed_in": "r²SCAN", "starting_structure": "a calculated one from the Alexandria database"}, "ground_state": {"method": "r²SCAN", "program": "dft", "energy_above_hull_meV_per_atom": 88, "magnetic_order": "none"}, "notes_on_the_results": {"notes": ["The plasma frequency is 3.99 eV in the ab plane and 4.18 along c, with a root mean square of 4.05. On their own k-mesh, these sums have 0.48 states per eV and atom at the Fermi level.", "The resistivity times λ is 17.5 × 10⁻¹⁶ Ω m² in the ab plane and 17.4 along c, with a harmonic mean of 17.5."]}, "run_times": {"this_property": ["r²SCAN single point with band energies, 4 runs (5 atoms, 588 k-points): from 6 s (bands at 100 k-points) to 13 s (bands at 320 k-points) on 4 vCPUs, summing to 39 s.", "r²SCAN single point with band energies (5 atoms, 588 k-points, bands at 588 k-points): 8 s on 16 vCPUs (AMD EPYC).", "BoltzTraP2, band interpolation and Boltzmann transport, 3 runs (5 atoms, 3 bands): from 9 s (231 irreducible k-points) to 12 s (588 irreducible k-points) on 4 vCPUs (AMD EPYC), summing to 31 s.", "Together these used 6.8 vCPU-minutes."]}}